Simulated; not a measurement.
{"formula": "Ti4TaN4", "space_group": "I4/m", "property": "electric field gradients and quadrupole couplings", "method": {"name": "r²SCAN", "program": "dft", "known_error": "In our tests on 74 crystals, 83 quadrupole couplings of various elements lay typically 10% from the measured ones, and within 25% four times in five, though small ones can be far off."}, "notes": ["The gradients are for atoms at rest. Vzz is the tensor's principal value of largest size. A coupling is the size of eQVzz/h, for the isotope's tabulated quadrupole moment Q (Stone, IAEA, INDC(NDS)-0833, 2021).", "Spin–orbit coupling is left out, which can move the gradients at and beside Ta. In our tests it moved some heavy elements' by next to nothing, and Bi's in Bi₂Se₃ by over half."], "caution": "Some of these results are doubtful; see the notes after them.", "structure": {"cell": {"a": 6.682, "c": 4.283}, "sites": [["Ti", "8h", 0.194, 0.3994, 0], ["Ta", "2a", 0, 0, 0], ["N", "8h", 0.1011, 0.6972, 0]], "relaxed_in": "r²SCAN", "starting_structure": "a calculated one from the Alexandria database"}, "values": {"sites": {"Ti": {"Vzz_1e21_V_per_m2": -0.68, "asymmetry": 0.83, "isotope": "49Ti", "quadrupole_coupling_size_MHz": 4.04, "highest_NQR_line_MHz": 0.801}, "Ta": {"Vzz_1e21_V_per_m2": 23.2, "asymmetry": 0.0, "isotope": "181Ta", "quadrupole_coupling_size_MHz": 1779, "highest_NQR_line_MHz": 381}, "N": {"Vzz_1e21_V_per_m2": -0.79, "asymmetry": 0.06, "Vzz_axis": "at right angles to c (along its bonds to Ta and Ti)", "isotope": "14N", "quadrupole_coupling_size_MHz": 0.39, "highest_NQR_line_MHz": 0.299}}}, "ground_state": {"method": "r²SCAN", "program": "dft", "energy_above_hull_meV_per_atom": 40, "magnetic_order": "none"}, "notes_on_the_results": {"notes": ["Among the atoms of N, Vzz lies along 2 different directions.", "By Löwdin's projections, N's p orbital along the axis of Vzz holds 1.44 electrons, and the two across it 1.42 each on average. These counts move charge from anions to cations, so they compare only between sites with like neighbours, and to about 0.03 electron. In our tests an imbalance of under 0.2 electron followed the gradient poorly.", "At Ti and Ta, a coarser mesh of k-points may change the gradient by up to a quarter, or by 0.04 × 10²¹ V/m² where it is small.", "Where the asymmetry is near 1, Vzz's sign and axis say little."]}, "run_times": {"this_property": ["r²SCAN single point with electric field gradients, 2 runs (9 atoms): 10 s (2,048 k-points) and 16 s (4,320 k-points) on 16 vCPUs (AMD EPYC).", "r²SCAN single point (9 atoms, 1,215 k-points): 25 s on 4 vCPUs (AMD EPYC).", "Together these used 8.6 vCPU-minutes."]}}